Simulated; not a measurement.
{"formula": "Zr6Rh5Cu", "space_group": "Immm", "property": "Bader charges", "method": {"name": "r²SCAN, with Bader's analysis of the density", "program": "our DFT code", "known_error": "In our tests on over 100 crystals, our DFT code's and VASP's mean charges of an element differed by 0.01 e in the median, and by about 0.3 e at most, in perchlorates, where our DFT code's match a calculation with all the electrons."}, "notes": ["Sites are numbered by element in the order of the structure's list, and are given only where an element's atoms differ by 0.05 e or more.", "A Bader charge is not an oxidation state: in a salt it's usually smaller, and in an alloy it also counts how the atoms share the space.", "Our own script averages the atoms' charges, and gives any maximum of the density on a bond between two like atoms of a non-metal or metalloid to those atoms.", "Electrons between the atoms, as in an electride, count as an atom's unless the density has a maximum there."], "values": {"mean_charges_e": {"Zr": 1.54, "Rh": -1.66, "Cu": -0.94}, "charges_of_unlike_sites_e": {"Rh1": -1.75, "Rh2": -1.58, "Rh3": -1.69}, "mean_basin_volumes_Å3": {"Zr": 13.8, "Rh": 22.3, "Cu": 17.1}}, "structure": {"cell": {"a": 4.606, "b": 6.61, "c": 13.894}, "sites": [["Zr", "4g", 0, 0.2493, 0], ["Zr", "8l", 0, 0.2505, 0.334], ["Rh", "2b", 0, 0.5, 0.5], ["Rh", "4i", 0, 0, 0.1714], ["Rh", "4j", 0.5, 0, 0.3371], ["Cu", "2c", 0.5, 0.5, 0]], "relaxed_in": "r²SCAN", "starting_structure": "a calculated one from the Alexandria database"}, "ground_state": {"method": "r²SCAN", "program": "our DFT code", "energy_above_hull_meV_per_atom": 74, "magnetic_order": "none"}, "run_times": {"this_property": ["Our DFT code, r²SCAN single point with Bader charges (12 atoms, 432 k-points): 17 s on 16 vCPUs (AMD EPYC)."]}}